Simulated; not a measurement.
{"formula": "SnO(SO4)", "space_group": "C2/c", "property": "electronic permittivity and Born charges", "method": {"name": "HSE06 perturbation theory, with the ions held, on the structure from r²SCAN", "program": "dft", "known_error": "In our tests of HSE06 on 19 crystals without moments, the electronic permittivity was typically 2% from the measured one, and at worst 35% too low."}, "notes": ["The indices and the reflectance, at normal incidence, hold well below the gap and above the vibrations, and the polarisability is by Clausius and Mossotti's relation. A single permittivity is a mean over directions, and the single index and the reflectance follow from the mean electronic permittivity. The principal indices are listed lowest first, and the birefringence is their spread.", "Tensors have x along a and y in the plane of a and b, and a Born tensor is that of the atom at its site's listed position, with a row for each direction of the field. An element's sites are numbered in the structure's order.", "The structure's stability wasn't tested in HSE06.", "The values leave out spin–orbit coupling.", "The remaining notes are on the crystal's structure and ground state.", "The gap in r²SCAN is typically 20 to 30% too narrow, by our tests."], "values": {"electronic_permittivity": 2.81, "refractive_index": 1.68, "principal_refractive_indices": [1.654, 1.657, 1.72], "birefringence": 0.066, "reflectance_below_the_gap": 0.064, "electronic_polarisability_Å3_per_formula_unit": 8.3, "electronic_permittivity_tensor": [[2.74, 0, -0.03], [0, 2.75, 0], [-0.03, 0, 2.96]], "born_charges_e": [{"site": "Sn", "mean": 4.32, "tensor": [[4.25, -0.64, -0.33], [-1.02, 4.13, 0.49], [0.32, 0.04, 4.59]]}, {"site": "S", "mean": 3.9, "tensor": [[3.75, 0, 1.17], [0, 4.11, 0], [-0.29, 0, 3.84]]}, {"site": "O1", "mean": -1.63, "tensor": [[-1.46, 0, 0.64], [0, -1.16, 0], [0.5, 0, -2.29]]}, {"site": "O2", "mean": -1.59, "tensor": [[-1.25, 0.41, 0.25], [0.57, -2.09, -0.75], [0.47, -0.69, -1.43]]}, {"site": "O3", "mean": -1.71, "tensor": [[-2.02, -0.75, -0.99], [-0.69, -1.46, -0.67], [-0.74, -0.61, -1.65]]}]}, "structure": {"cell": {"a": 6.978, "b": 8.288, "c": 7.085, "beta": 115.76}, "sites": [["Sn", "4a", 0, 0, 0], ["S", "4e", 0, 0.3361, 0.25], ["O", "4e", 0, 0.9103, 0.25], ["O", "8f", 0.0891, 0.2345, 0.1355], ["O", "8f", 0.1696, 0.4394, 0.4004]], "relaxed_in": "r²SCAN", "starting_structure": "a calculated one from the Alexandria database"}, "ground_state": {"method": "r²SCAN", "program": "dft", "energy_above_hull_meV_per_atom": 24, "magnetic_order": "none"}, "run_times": {"this_property": ["HSE06 single point (14 atoms, 16 k-points): 20 s on 16 vCPUs (Intel Xeon).", "HSE06 DFPT permittivity and Born charges with their ground state (14 atoms, 16 k-points, further k-points of its own for the field's response): 27 s on 16 vCPUs (AMD EPYC).", "Together these used 13 vCPU-minutes."]}}